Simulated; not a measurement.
{"formula": "Sc2Mg3Ru", "space_group": "P4/mmm", "property": "Mössbauer parameters", "of": {"nucleus": "99Ru"}, "method": {"name": "r²SCAN", "program": "dft", "known_error": "In our tests its isomer shifts missed 11 measured ones by 0.06 mm/s on average, of a range of 1.9."}, "notes": ["The parameters are for atoms at rest. Velocities are for the γ ray of 89.4 keV. The coupling is eQVzz, for the excited level's tabulated quadrupole moment Q of +231 mb (Stone, IAEA, INDC(NDS)-0833, 2021).", "The isomer shift is against Ru metal, from the density at the nucleus by a straight line that is fitted to the measured shifts of 11 sites. Four of those are complex ions, which we calculated in salts of our own choice. We haven't compared this nucleus's calculated couplings with measured ones."], "structure": {"cell": {"a": 3.235, "c": 12.012}, "sites": [["Sc", "2g", 0, 0, 0.373], ["Mg", "1a", 0, 0, 0], ["Mg", "2h", 0.5, 0.5, 0.1755], ["Ru", "1d", 0.5, 0.5, 0.5]], "relaxed_in": "r²SCAN", "starting_structure": "a calculated one, made by putting other elements into a structure from the Materials Project or the Crystallography Open Database and relaxing it with the learned potential PET-OMat"}, "values": {"sites": {"Ru": {"isomer_shift_mm_per_s": 0.01, "quadrupole_coupling_mm_per_s": 0.52, "Vzz_1e21_V_per_m2": 6.73, "asymmetry": 0, "Vzz_axis": "along c"}}}, "ground_state": {"method": "r²SCAN", "program": "dft", "energy_above_hull_meV_per_atom": 0, "magnetic_order": "none"}, "notes_on_the_results": {"notes": ["By Löwdin's projections, Ru's d orbitals hold 7.57 electrons, and dxy + dx²−y² − (dxz + dyz)/2 − dz² is −0.11, with z along the axis of Vzz. These counts move charge from anions to cations, so they compare only between sites with like neighbours, and to about 0.03 electron. A positive imbalance makes Vzz more positive, but uneven p orbitals, which aren't counted, often outweigh it."]}, "run_times": {"this_property": ["r²SCAN single point with electric field gradients (6 atoms, 3,240 k-points): 11 s on 16 vCPUs (AMD EPYC).", "r²SCAN single point with electric field gradients (6 atoms, 1,536 k-points): 16 s on 4 vCPUs (AMD EPYC).", "r²SCAN single point (6 atoms, 676 k-points): 16 s on 4 vCPUs (AMD EPYC).", "Together these used 5.1 vCPU-minutes."]}}